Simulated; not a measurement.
{"formula": "MgZnSe2", "space_group": "Pna2_1", "property": "spontaneous polarisation and its reversal", "method": {"name": "r²SCAN+rVV10, by the Berry phase along a path from a relaxed non-polar structure, at 0 K", "program": "The DFT code, with our own scripts for that structure, the path, the branch and the barrier", "known_error": "In our tests on 22 ferroelectric phases, the polarisation at 0 K was typically 28% from the one measured at finite temperature and usually too high, by half or more in all five with barriers under 5 meV per atom. At worst it was 6.6 times the measured one in SrBi₂Ta₂O₉ and 3.5 times in Sn₂P₂S₆, or 1.9 and 2.3 times other published values, which we took up only after seeing those misses. No measurement tests the barrier or the field."}, "notes": ["The polarisation is the change from the reference, a non-polar structure halfway to the reversed crystal, on the one branch that the Berry phase follows over 7 points of a path from there to the crystal, which are interpolated and not relaxed. It is the charge that this route carries, and one that moves other atoms, or turns whole molecules, can give another size or the opposite sign.", "The reference was relaxed with its symmetry held, and is given with its own axes, origin and order of sites.", "The shifts of the crystal's sites run from the reference to the crystal, and are measured from the mean of the Se atoms.", "The reference is the top of the path. Another route could be easier.", "The ideal field comes from the path's steepest slope of the energy against the polarisation, with the whole crystal turning over at once. Real crystals switch at far lower fields, by moving the walls between domains, if they don't break down first.", "Of six far references that were found, DFT was given only the two that a learned potential, PET-OMat, chose after relaxing each itself. No value here is the potential's.", "References were sought only in the crystal's primitive cell. An antipolar order that needs a larger cell wasn't tried, and could lie far lower, even below the crystal.", "The remaining notes are on the crystal's structure and ground state.", "The gap in r²SCAN+rVV10 is typically 20 to 30% too narrow, by our tests."], "caution": "Some of these results are doubtful; see the notes after them.", "values": {"spontaneous_polarisation_μC_per_cm2": 54.4, "switching_barrier_upper_bound_meV_per_atom": 121, "polar_well_depth_upper_bound_meV_per_atom": 121, "ideal_switching_field_upper_bound_MV_per_cm": 29.7, "its_components_along_the_axes_μC_per_cm2": {"c": 54.4}, "quanta_between_branches_μC_per_cm2": {"c": 27.6}, "shifts_along_the_polarisation_Å": {"Mg": 0.82, "Zn": 0.84, "Se1": -0.05, "Se2": 0.05}, "reference_band_gap_eV": 1.46, "reference_energy_above_the_crystal_meV_per_atom": 121, "reference_structure": {"space_group": "Pnma", "cell": {"a": 7.464, "b": 5.737, "c": 8.688}, "sites": [["Mg", "4c", 0.0889, 0.25, 0.1231], ["Zn", "4c", 0.0789, 0.25, 0.628], ["Se", "4c", 0.4088, 0.25, 0.6312], ["Se", "4c", 0.4285, 0.25, 0.1181]]}}, "structure": {"cell": {"a": 7.081, "b": 8.201, "c": 6.677}, "sites": [["Mg", "4a", 0.0867, 0.1235, 0], ["Zn", "4a", 0.0802, 0.6258, 0.0021], ["Se", "4a", 0.0743, 0.6182, 0.3691], ["Se", "4a", 0.0912, 0.1324, 0.3847]], "relaxed_in": "r²SCAN+rVV10", "starting_structure": "a calculated one from the Alexandria database"}, "ground_state": {"method": "r²SCAN+rVV10", "program": "dft", "energy_above_hull_meV_per_atom": 24, "magnetic_order": "none"}, "notes_on_the_results": {"notes": ["The path has a gap at every point that was calculated.", "The search went on to far references, which take a large shear, or a shift of over 1.2 Å for some atom or 0.56 Å as a root mean square. Their paths' values are printed only for comparison, since a real crystal may well not switch by so long a route.", "A far one, in space group I4_1/amd, lies 132 meV per atom above the crystal. Its unrelaxed path's barrier is 186 meV per atom, and it carries 54.4 μC/cm².", "A far one, in space group P2/c, lies 208 meV per atom above the crystal. Its unrelaxed path's barrier is 235 meV per atom, and it carries 0.8 μC/cm²."]}, "run_times": {"this_property": ["r²SCAN+rVV10 relaxation, 6 runs (16 atoms): from 8 s (24 k-points, 3 steps) to 25 s (36 k-points, 14 steps) on 16 vCPUs (AMD EPYC), summing to 85 s.", "r²SCAN+rVV10 single point, 2 runs (16 atoms, 120 k-points): 10 to 12 s each on 16 vCPUs (AMD EPYC).", "r²SCAN+rVV10 single point (8 atoms, 245 k-points): 9 s on 4 vCPUs (AMD EPYC).", "r²SCAN+rVV10 single point with band energies, 4 runs (16 atoms): from 8 s (24 k-points, bands at 22 k-points) to 14 s (24 k-points, bands at 52 k-points) on 16 vCPUs (AMD EPYC), summing to 45 s.", "r²SCAN+rVV10 single point with band energies, 4 runs: from 8 s (8 atoms, 147 k-points, bands at 13 k-points) to 20 s (16 atoms, 36 k-points, bands at 10 k-points) on 4 vCPUs (AMD EPYC), summing to 52 s.", "r²SCAN+rVV10 single point with Berry-phase polarisation, 18 runs (16 atoms): from 83 s (100 k-points) to 2.6 min (80 k-points) on 4 vCPUs (AMD EPYC), summing to 40 min.", "r²SCAN+rVV10 single point with Berry-phase polarisation, 10 runs (16 atoms, 100 k-points): 59 to 80 s each on 16 vCPUs (AMD EPYC), summing to 12 min.", "The learned potential PET-OMat, screening of polarisation-switching paths (16 atoms, 6 paths): 35 s on 4 vCPUs (AMD EPYC).", "Together these used 6.7 vCPU-hours."]}}